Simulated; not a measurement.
{"formula": "ZnPt(CN)6", "space_group": "Fm-3m", "property": "band gap under pressure", "method": {"name": "r²SCAN, from cells of slightly less and more volume with the shape and atoms relaxed, at 0 K", "program": "dft", "known_error": "In our tests of r²SCAN on nine mostly stiff crystals without moments, the gap's dE/d ln V was on average 1.0 eV from the measured one and its dE/dP 7 meV per GPa, though a soft crystal's error per GPa can be many times that."}, "notes": ["The slopes leave out spin–orbit coupling, which can change them.", "The remaining notes are on the crystal's structure and ground state.", "The gap in r²SCAN is typically 20 to 30% too narrow, by our tests."], "caution": "Some of these results are doubtful; see the notes after them.", "values": {"gap_slope_with_pressure_meV_per_GPa": -7.8, "gap_slope_with_log_volume_eV": 0.46, "least_direct_gap_slope_with_log_volume_eV": 0.86, "hydrostatic_bulk_modulus_GPa": 58.1}, "structure": {"cell": {"a": 10.569}, "sites": [["Zn", "4a", 0, 0, 0], ["Pt", "4b", 0.5, 0.5, 0.5], ["C", "24e", 0.3099, 0, 0], ["N", "24e", 0.201, 0, 0]], "relaxed_in": "r²SCAN", "starting_structure": "a calculated one from the Materials Cloud three-dimensional crystals database, as copied in the data set Massive Atomic Diversity"}, "ground_state": {"method": "r²SCAN", "program": "dft", "energy_above_hull_meV_per_atom": 391, "band_gap_eV": 5.44, "band_gap_with_spin_orbit_eV": 5.43, "magnetic_order": "none"}, "notes_on_the_results": {"notes": ["With 2% less and more volume (steps of 0.02 in ln V), and the shape and atoms relaxed, the pressure changes by +1.23 and −1.09 GPa, which is a bulk modulus of 58.1 GPa.", "The r²SCAN gap changes by −9 meV when squeezed and by +10 meV when stretched, so dE/d ln V is 0.46 eV and dE/dP is −7.8 meV per GPa.", "The least direct gap changes by −17 meV when squeezed and by +18 meV when stretched, so its dE/d ln V is 0.86 eV and its dE/dP is −14.7 meV per GPa.", "A slope of under 1 eV in the volume is within the method's error, so even its sign is unsure."]}, "run_times": {"this_property": ["r²SCAN relaxation in a fixed cell, 3 runs (14 atoms, 5×5×5 k-mesh): from 12 s (2 steps) to 18 s (4 steps) on 4 vCPUs (AMD EPYC), summing to 47 s.", "r²SCAN single point with band energies, 3 runs (14 atoms, 3×3×3 k-mesh, bands at 11 k-points): 8 s each on 4 vCPUs (AMD EPYC), summing to 24 s.", "Together these used 4.7 vCPU-minutes."]}}